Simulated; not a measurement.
{"formula": "MgRuTaO6", "space_group": "P4_2nm", "property": "refractive index and optical absorption", "method": {"name": "r²SCAN by independent particles, moved to HSE06's gap, without excitons, local fields, phonons or spin–orbit coupling", "program": "dft", "known_error": "We have no test on magnets, and in our tests on 54 other crystals with direct gaps over 1.2 eV, it missed the refractive index measured below the gap by 3% on average."}, "notes": ["Spin–orbit coupling, which is left out, may change the gap and this spectrum.", "The onsets share the error of HSE06's gap. In our one test on a magnet of a 4d or 5d metal HSE06's gap was about 2 eV wider than the measured one, and in 44 magnetic insulators of 3d metals it missed by 0.7 eV on average.", "The remaining notes are on the crystal's structure and ground state.", "The magnetic orders were compared without spin–orbit coupling, which is strong on Ru, and can change which is lowest.", "r²SCAN can choose the wrong magnetic order, or give one to a crystal that really has none."], "caution": "Some of these results are doubtful; see the notes after them.", "structure": {"cell": {"a": 4.679, "c": 9.084}, "sites": [["Mg", "2a", 0, 0, 0], ["Ru", "2a", 0, 0, 0.331], ["Ta", "2a", 0, 0, 0.6683], ["O", "4c", 0.1886, 0.1886, 0.4959], ["O", "4c", 0.199, 0.199, 0.1752], ["O", "4c", 0.2049, 0.2049, 0.8234]], "relaxed_in": "r²SCAN", "starting_structure": "a calculated one from the Alexandria database"}, "values": {"refractive_index_at_long_wavelengths": 2.48, "electronic_permittivity": 6.17, "refractive_index_at_589_nm": 2.75, "refractive_index_at_589_nm_by_polarisation": {"across c": 2.74, "along c": 2.78}, "birefringence_at_long_wavelengths": 0.082, "birefringence_at_589_nm": 0.042, "abbe_number": null, "onset_of_direct_absorption_at_1_per_μm_eV": 2.46, "onset_above_band_gap_eV": 0.08, "onset_of_direct_absorption_at_10_per_μm_eV": 2.71, "direct_absorption_at_589_nm_per_μm": 0, "efficiency_of_an_ideal_solar_cell_0.5_μm_thick_by_direct_absorption_percent": 12.6}, "ground_state": {"method": "r²SCAN", "program": "dft", "energy_above_hull_meV_per_atom": 35, "magnetic_order": "antiferromagnetic"}, "notes_on_the_results": {"notes": ["Every transition is moved up by 1.22 eV, which makes the least direct gap 2.38 eV, as in HSE06. That is also its band gap.", "The transition across r²SCAN's least direct gap is forbidden or nearly so: its Kane energy 2|p|²/m is under 0.01 eV. The first transition at that point whose mean Kane energy is 1 eV or more lies 1.61 eV higher.", "Some polarisation reaches 1 per μm at 2.44 eV, and at 2.61 eV all of them do, a spread of 0.17 eV. By axis, it is first reached at 2.44 eV across c and 2.61 eV along c. In between, the strongest absorption falls back to 1.5 per μm, at 2.54 eV.", "Up to 9 eV, the mean ε₂, smoothed by 0.1 eV, has peaks of 6.0 at 2.9 eV, 7.4 at 4.0 eV, 6.3 at 6.4 eV and 7.1 at 7.4 eV.", "The mean index rises by 0.4581 from 656 to 486 nm, for an Abbe number of 3.8, which doesn't count, since the crystal absorbs at or near those wavelengths.", "Sunlight (AM1.5G) offers 7.8 mA/cm² above the band gap of 2.38 eV, of which a film 500 nm thick on a mirror, with no reflection at its front, absorbs 6.6. With only the radiative loss of a perfect absorber with that gap, a film's efficiency would be 12.6%. That is as uncertain as the absorption near the edge.", "The shift exceeds the gap that it corrects, so the strength of the absorption near the edge is uncertain. Where that absorption is strong, the index is uncertain too, even at long wavelengths. In a magnet one shift for all transitions is crude, and those within an ion's own shell, which colour many such crystals, are missing.", "The remaining notes are on the crystal's structure and ground state.", "Without a U, the gap in r²SCAN of a compound with moments on an open d shell can be several times too narrow."]}, "run_times": {"this_property": ["HSE06 single point with band energies (36 atoms, 32 k-points, bands at 5 k-points, spin-polarised): 1.8 min on 32 vCPUs (Intel Xeon).", "r²SCAN single point with independent-particle optics (36 atoms, 100 k-points, 50-point k-mesh for the optics, 283 bands, k·p interpolation between the k-points, spin-polarised): 1.8 min on 16 vCPUs (AMD EPYC).", "r²SCAN single point with independent-particle optics (36 atoms, 100 k-points, 1 k-point for the optics, 85 empty bands, spin-polarised): 60 s on 16 vCPUs (AMD EPYC).", "Together these used 1.7 vCPU-hours."]}}